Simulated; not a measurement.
{"formula": "Ca2Pd5P2", "space_group": "P4/mmm", "property": "orbital make-up of the electronic states", "method": {"name": "r²SCAN, with Löwdin's projections of the states", "program": "our DFT code", "known_error": "In our tests on 61 crystals, our DFT code and VASP agreed within 0.05 eV on a centre and 1 point on a share nine times in ten, but another choice of orbitals often changes a share by 10 to 60% of itself, and typically moves a centre by 0.1 eV, or by 0.3 for an early metal's d and 0.7 for a metal's p."}, "notes": ["Our DFT code projects the states on free atoms' orbitals, made orthogonal by Löwdin's method, and our own script averages over energy, so counts and shares are approximate.", "A shell's centre is the mean energy of the middle 80% of its filled states, over all its element's atoms, and its marks are the means around their 10% and 90% points. Its count includes its share of the bonds, so a formally empty shell has one too.", "Energies are from the Fermi level, and states are counted down to −12 eV, or −17 for P 3p. A shell may have gaps between its marks, so its centre is a mean and needn't be a level. Weight in a distant band can pull a mark far out, and the centre too.", "Densities of states are of both spins, and are converged to about 5%, except beside narrow peaks and in dips. Those at the Fermi level are averaged over about 0.1 eV, so beside a steep edge they take in its tail.", "The rest of the states lies in shells that aren't named, such as most elements' outer s, or in no orbital, as between the atoms. Most metals' empty p shells aren't projected on, so their neighbours' counts and shares take in part of that weight.", "The empty d shell of Ca is projected on for the shares, and not for the counts.", "The d shell of Ca is wide enough to take in part of the neighbours' states, so its weight at the Fermi level can be too high."], "structure": {"cell": {"a": 4.142, "c": 8.745}, "sites": [["Ca", "1a", 0, 0, 0], ["Ca", "1b", 0, 0, 0.5], ["Pd", "1c", 0.5, 0.5, 0], ["Pd", "4i", 0, 0.5, 0.2383], ["P", "2h", 0.5, 0.5, 0.375]], "relaxed_in": "r²SCAN", "starting_structure": "a calculated one from the Open Quantum Materials Database"}, "values": {"filled_shells": {"Pd 4d": {"electrons_per_atom": 9.4, "centre_eV": -3.08, "lower_mark_eV": -4.9, "upper_mark_eV": -1.5}, "P 3p": {"electrons_per_atom": 3.8, "centre_eV": -4.61, "lower_mark_eV": -7.4, "upper_mark_eV": -0.7}}, "states_at_the_fermi_level_per_eV_per_atom": 0.24, "mean_states_per_eV_per_atom_in_ranges_from_the_fermi_level": {"−1.5 to 0 eV": 0.51, "−0.3 to 0 eV": 0.36, "0 to 0.3 eV": 0.18, "0 to 1.5 eV": 0.25}, "shares_at_the_fermi_level_percent": {"Pd 4d": 42, "P 3p": 25, "Ca 3d": 12, "the rest": 21}, "states_at_the_fermi_level_per_eV_per_atom_of_its_element": {"Ca 3d": 0.13, "Pd 4d": 0.18, "P 3p": 0.27}}, "ground_state": {"method": "r²SCAN", "program": "our DFT code", "energy_above_hull_meV_per_atom": 37, "magnetic_order": "none"}, "notes_on_the_results": {"notes": ["Within 1.5 eV of the Fermi level the density of states, per eV and atom and averaged over about 0.1 eV, is highest (0.67) at −1.40 eV. Within 1.5 eV of the Fermi level it is lowest (0.17) at +0.30 eV."]}, "run_times": {"this_property": ["Our DFT code, r²SCAN single point with density of states, 2 runs (9 atoms, 324 k-points, 2,048-point k-mesh for the density of states): 12 to 15 s each on 16 vCPUs (AMD EPYC).", "Of these, the runs added for the analysis of the shells (methods run: r²SCAN) used 3.2 vCPU-minutes.", "Of these, the runs added for the analysis of the Fermi level (methods run: r²SCAN) used 4.0 vCPU-minutes.", "A calculation may also rest on runs that weren't added for it."]}}